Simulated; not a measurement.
{"material": "amorphous SiO₂/largely crystalline HfO₂ with an oxide layer of 75% Sr and 25% V", "family": "dipole layers between amorphous silica and largely crystalline hafnia", "design": {"dopant": "V", "codopant": "Sr", "share": 75}, "added_cations_1e14_per_cm2": {"Sr": 5.44, "V": 1.81}, "method": "Learned potentials made this structure. NEP89 quenched the two films, and PET-MAD relaxed them, and then, with every mass set to 25 u, melted the middle of the stack at 5000 K, held it at 3200 K for 4.5 ps, cooled it to 1400 K in 9 ps and then to 100 K, and relaxed it. r²SCAN at 500 eV (PAW, Γ point, dipole correction) then relaxed it for up to 12 steps, towards 0.12 eV/Å. Atoms tagged 0 stayed where the potentials put them, and those tagged 2 moved as one body. The undoped stacks' and crystalline oxides' values were calculated beforehand in the DFT code, with the same PAW files. A threshold shift is the vacuum step of a blank, which is the same stack with a layer of HfO₂, less this stack's.", "check_against_measurements": "This method missed its check: for six elements, differences between mean shifts were 0.32 V off, where 0.25 was allowed and predicting no change gives 0.44. That supports a large change's direction, and not its size. The other quantities are unchecked. Measured with Sr alone, in other stacks: the most negative of five caps of unknown dose (Kirsch et al., Applied Physics Letters, 2008), whose shifts were 0.25 to 0.6 V in size (Sivasubramani et al., VLSI Symposium 2007). No measured shift was compared for V.", "limits": "There is no silicon channel, gate metal or fixed charge, and the layer was put at the interface by hand. The potentials have no explicit long-range electrostatics. PET-MAD's energies favour large dipoles more than r²SCAN's do, so it probably exaggerates differences between layers. The slab's free faces can set its gap. The melt's height is fixed by an assumed volume for each oxide, which the added thickness mostly repeats.", "note": "This is one small glass. Its step scatters from glass to glass by 0.6 to 1.2 V, depending on the layer, so only the mean of many is a prediction. A state's shares are as the DFT code divides it among the atoms, and another division would give other shares.", "zero_of_the_shifts": "The blank only adds HfO₂ to HfO₂, which should shift nothing, yet its vacuum step lies 0.26 ± 0.05 V from that of the stack with no layer, for an unknown cause. So the zero of these shifts is unsure by about that much, and those from the blank were mostly more negative than the measured ones.", "threshold_shift_of_all_cells_V": {"mean": -0.966, "standard_error": 0.083, "cells": 128, "mean_from_the_stack_with_no_layer": -0.702}, "r2SCAN": {"vacuum_step_hafnia_less_silica_eV": -0.477, "slab_gap_eV": 2.815, "highest_filled_state_shares": {"Si": 0.0, "O": 0.95, "Hf": 0.04, "Sr": 0.0, "V": 0.0}, "lowest_empty_state_shares": {"Si": 0.01, "O": 0.28, "Hf": 0.02, "Sr": 0.01, "V": 0.69}, "threshold_shift_V": -1.375, "largest_force_left_eV_per_angstrom": 0.114, "dopants": {"Sr": {"effective_coordination_number": 5.25, "oxygen_bond_angstrom": 2.56, "share_of_its_oxygens_on_Si": 0.28, "share_of_its_oxygens_on_Hf": 0.64}, "V": {"effective_coordination_number": 3.83, "oxygen_bond_angstrom": 1.706, "share_of_its_oxygens_on_Si": 0.12, "share_of_its_oxygens_on_Hf": 0.38}}, "Si_O_Si_bridges": 45, "oxygens_on_one_Si": 6, "O_O_bonds": 0}, "structure_from_the_learned_potentials": {"cell_angstrom": [10.5, 10.5, 29.0], "elements": "Si Si Si O O O O O Si O O O O O O O O O Si O Si O O O Si O O O O O Si O Si O O Si Si O Si Si Si O O O Si O O O Si O O Si O Si Si O O O O O O O O Si O O O Si Si O Si Si Hf O O Hf Hf O Hf O O O O O O Hf O Hf O Hf Hf O O Hf Hf O O O O Hf O O Hf O O O O Hf Hf Hf O Hf O O O O O Hf O O O O O Hf O Hf Hf O Hf O O O Hf O Hf O O O O O Hf O O O Sr V O Sr Sr V O O O O Sr O Sr O O O Sr O O", "tags": "1010001100100101101101001010101101011000111101100110110100011001010110001221222122211212222212121222111211211122111121211121212211112222212111211111111111111111111", "positions_angstrom": [[6.74, 7.813, 10.871], [5.356, 6.507, 5.71], [6.833, 2.246, 9.971], [4.18, 5.397, 5.549], [1.628, 4.806, 5.478], [1.114, 8.47, 7.644], [5.28, 1.763, 10.302], [7.507, 4.626, 13.071], [8.049, 5.33, 5.922], [6.78, 2.412, 8.375], [1.89, 9.877, 12.151], [6.089, 2.103, 5.858], [2.906, 4.525, 7.774], [4.756, 7.348, 14.413], [0.042, 10.028, 5.846], [7.196, 3.643, 10.718], [7.512, 6.357, 10.932], [6.75, 5.894, 5.117], [2.719, 5.62, 8.989], [7.738, 9.072, 10.661], [1.043, 8.726, 6.052], [5.624, 7.855, 9.64], [2.514, 9.02, 5.493], [9.442, 9.755, 8.178], [1.029, 1.816, 9.208], [4.476, 9.098, 7.396], [3.362, 7.707, 11.451], [7.927, 3.803, 6.431], [4.299, 9.703, 12.854], [8.487, 1.21, 6.627], [0.011, 4.628, 10.228], [2.631, 1.851, 9.317], [0.017, 8.71, 8.802], [9.66, 4.714, 11.672], [3.513, 2.834, 5.837], [5.366, 8.679, 13.654], [0.55, 10.073, 11.275], [0.571, 7.324, 5.392], [4.574, 1.642, 6.21], [4.758, 7.742, 8.23], [4.07, 1.115, 9.385], [0.49, 0.869, 10.365], [7.954, 1.151, 10.404], [3.759, 10.169, 10.199], [0.358, 5.767, 5.831], [0.545, 3.22, 9.784], [0.736, 8.879, 10.208], [5.62, 6.753, 7.293], [9.351, 6.058, 8.357], [1.238, 5.647, 9.807], [9.147, 4.84, 9.346], [4.083, 9.208, 5.816], [3.694, 5.307, 10.234], [3.72, 6.096, 11.66], [9.804, 0.37, 7.05], [9.592, 7.42, 9.117], [4.896, 7.964, 5.091], [0.142, 5.61, 7.452], [4.504, 1.344, 7.814], [9.653, 10.126, 12.071], [4.335, 4.269, 14.585], [0.369, 1.413, 7.754], [4.37, 0.25, 5.392], [7.9, 4.879, 11.512], [9.456, 5.36, 5.096], [5.111, 5.666, 12.296], [3.315, 7.041, 8.397], [3.342, 9.346, 11.584], [8.091, 10.431, 11.52], [8.207, 6.273, 7.243], [3.06, 4.377, 6.15], [7.349, 2.369, 6.839], [8.132, 6.337, 16.291], [9.875, 5.246, 23.853], [6.378, 8.053, 23.908], [8.021, 7.808, 19.244], [1.128, 9.204, 23.477], [9.877, 10.496, 23.854], [8.126, 3.954, 23.482], [9.726, 4.939, 15.941], [1.127, 7.734, 22.087], [1.125, 5.21, 21.895], [2.876, 5.246, 23.848], [0.16, 10.32, 16.24], [4.251, 0.077, 18.745], [2.877, 1.371, 22.378], [9.112, 9.4, 18.865], [8.129, 9.203, 23.481], [6.374, 2.804, 23.909], [6.376, 1.367, 22.384], [1.126, 3.954, 23.476], [8.124, 2.483, 22.095], [7.274, 7.861, 17.335], [2.878, 6.62, 22.378], [7.997, 4.566, 19.837], [4.635, 10.46, 21.896], [2.59, 8.802, 20.214], [2.878, 8.056, 23.904], [4.632, 5.211, 21.897], [4.627, 3.954, 23.479], [3.553, 4.0, 19.21], [8.432, 3.383, 18.129], [1.275, 7.3, 19.672], [8.127, 7.733, 22.092], [4.603, 7.399, 18.834], [8.579, 5.876, 18.383], [8.126, 5.207, 21.898], [10.238, 4.326, 17.852], [5.963, 5.622, 14.149], [4.643, 2.135, 19.234], [4.629, 7.735, 22.09], [9.874, 1.368, 22.381], [2.829, 6.145, 20.389], [6.081, 3.945, 19.365], [1.187, 8.507, 18.053], [6.653, 6.318, 20.257], [8.126, 10.458, 21.899], [6.892, 2.775, 16.952], [6.376, 5.244, 23.855], [1.953, 8.239, 15.46], [1.435, 3.888, 14.445], [6.743, 4.828, 16.019], [1.125, 10.46, 21.894], [7.993, 0.403, 19.627], [9.88, 8.056, 23.904], [4.537, 9.145, 20.008], [4.63, 9.204, 23.479], [1.124, 2.483, 22.087], [1.651, 3.753, 19.992], [7.446, 0.956, 17.785], [6.274, 1.423, 20.293], [9.996, 4.172, 20.001], [6.378, 6.618, 22.382], [4.627, 2.485, 22.089], [9.876, 6.619, 22.38], [6.377, 10.494, 23.857], [2.878, 10.497, 23.847], [9.669, 1.264, 20.283], [2.875, 2.806, 23.902], [7.437, 6.928, 14.57], [4.719, 5.568, 19.727], [2.764, 1.897, 20.278], [9.877, 2.806, 23.906], [9.862, 7.129, 20.289], [8.058, 10.032, 15.921], [2.927, 3.947, 13.636], [7.265, 0.357, 12.786], [5.44, 1.45, 13.727], [9.261, 3.214, 14.153], [0.641, 8.737, 16.418], [3.236, 2.552, 12.839], [9.82, 7.712, 15.93], [7.463, 2.062, 15.226], [2.532, 5.482, 12.639], [1.11, 0.3, 19.209], [5.833, 9.638, 14.867], [4.491, 8.5, 16.642], [6.659, 9.145, 19.93], [5.01, 2.35, 17.321], [1.027, 2.881, 18.32], [0.826, 6.331, 14.368], [1.148, 5.59, 18.538], [6.179, 8.105, 12.364]]}, "structure_after_r2SCAN": {"cell_angstrom": [10.5, 10.5, 29.0], "elements": "Si Si Si O O O O O Si O O O O O O O O O Si O Si O O O Si O O O O O Si O Si O O Si Si O Si Si Si O O O Si O O O Si O O Si O Si Si O O O O O O O O Si O O O Si Si O Si Si Hf O O Hf Hf O Hf O O O O O O Hf O Hf O Hf Hf O O Hf Hf O O O O Hf O O Hf O O O O Hf Hf Hf O Hf O O O O O Hf O O O O O Hf O Hf Hf O Hf O O O Hf O Hf O O O O O Hf O O O Sr V O Sr Sr V O O O O Sr O Sr O O O Sr O O", "tags": "1010001100100101101101001010101101011000111101100110110100011001010110001221222122211212222212121222111211211122111121211121212211112222212111211111111111111111111", "positions_angstrom": [[6.746, 7.86, 10.835], [5.356, 6.507, 5.71], [6.832, 2.281, 9.974], [4.18, 5.397, 5.549], [1.628, 4.806, 5.478], [1.114, 8.47, 7.644], [5.276, 1.796, 10.303], [7.51, 4.771, 13.05], [8.049, 5.33, 5.922], [6.78, 2.412, 8.375], [1.894, 9.936, 12.121], [6.089, 2.103, 5.858], [2.906, 4.525, 7.774], [4.696, 7.506, 14.341], [0.042, 10.028, 5.846], [7.181, 3.678, 10.73], [7.533, 6.413, 10.877], [6.75, 5.894, 5.117], [2.713, 5.624, 8.984], [7.753, 9.111, 10.615], [1.043, 8.726, 6.052], [5.629, 7.885, 9.615], [2.514, 9.02, 5.493], [9.442, 9.755, 8.178], [1.033, 1.844, 9.196], [4.476, 9.098, 7.396], [3.342, 7.766, 11.378], [7.927, 3.803, 6.431], [4.311, 9.809, 12.746], [8.487, 1.21, 6.627], [0.008, 4.646, 10.217], [2.633, 1.895, 9.304], [0.017, 8.71, 8.802], [9.656, 4.743, 11.649], [3.513, 2.834, 5.837], [5.362, 8.808, 13.582], [0.55, 10.116, 11.262], [0.571, 7.324, 5.392], [4.574, 1.642, 6.21], [4.758, 7.742, 8.23], [4.065, 1.148, 9.377], [0.486, 0.918, 10.362], [7.953, 1.192, 10.408], [3.74, 10.198, 10.132], [0.358, 5.767, 5.831], [0.548, 3.255, 9.74], [0.735, 8.919, 10.198], [5.62, 6.753, 7.293], [9.351, 6.058, 8.357], [1.227, 5.67, 9.794], [9.138, 4.834, 9.331], [4.083, 9.208, 5.816], [3.678, 5.315, 10.228], [3.707, 6.166, 11.622], [9.804, 0.37, 7.05], [9.605, 7.415, 9.122], [4.896, 7.964, 5.091], [0.142, 5.61, 7.452], [4.504, 1.344, 7.814], [9.651, 10.151, 12.044], [4.344, 4.404, 14.523], [0.369, 1.413, 7.754], [4.37, 0.25, 5.392], [7.896, 4.943, 11.493], [9.456, 5.36, 5.096], [5.113, 5.767, 12.227], [3.315, 7.041, 8.397], [3.331, 9.396, 11.525], [8.094, 10.452, 11.503], [8.207, 6.273, 7.243], [3.06, 4.377, 6.15], [7.349, 2.369, 6.839], [8.101, 6.689, 16.151], [9.75, 5.676, 23.671], [6.254, 8.483, 23.726], [7.916, 8.186, 19.083], [1.004, 9.634, 23.295], [9.752, 10.926, 23.672], [8.001, 4.383, 23.3], [9.678, 5.254, 15.801], [1.002, 8.164, 21.904], [1.0, 5.64, 21.713], [2.751, 5.676, 23.666], [0.079, 10.677, 15.957], [4.125, 0.485, 18.57], [2.752, 1.8, 22.196], [9.023, 9.779, 18.722], [8.004, 9.633, 23.299], [6.249, 3.233, 23.727], [6.251, 1.797, 22.202], [1.001, 4.384, 23.294], [8.0, 2.912, 21.913], [7.25, 8.225, 17.15], [2.753, 7.05, 22.196], [7.851, 4.935, 19.695], [4.51, 10.889, 21.714], [2.464, 9.219, 20.004], [2.753, 8.486, 23.722], [4.507, 5.64, 21.715], [4.502, 4.384, 23.297], [3.408, 4.415, 19.035], [8.293, 3.726, 18.007], [1.153, 7.696, 19.486], [8.003, 8.163, 21.91], [4.492, 7.811, 18.658], [8.471, 6.224, 18.229], [8.001, 5.637, 21.716], [10.104, 4.669, 17.747], [5.952, 5.808, 14.092], [4.523, 2.559, 19.076], [4.504, 8.164, 21.908], [9.75, 1.798, 22.199], [2.721, 6.596, 20.207], [5.93, 4.327, 19.259], [1.072, 8.884, 17.836], [6.535, 6.719, 20.07], [8.001, 10.888, 21.717], [6.81, 3.079, 16.783], [6.251, 5.674, 23.673], [1.935, 8.61, 15.292], [1.445, 4.026, 14.464], [6.711, 5.146, 15.948], [1.0, 10.889, 21.712], [7.882, 0.777, 19.459], [9.755, 8.486, 23.722], [4.417, 9.571, 19.839], [4.506, 9.634, 23.297], [1.0, 2.913, 21.905], [1.519, 4.126, 19.846], [7.366, 1.281, 17.589], [6.161, 1.821, 20.106], [9.87, 4.555, 19.863], [6.253, 7.048, 22.2], [4.502, 2.914, 21.907], [9.751, 7.049, 22.198], [6.252, 10.924, 23.675], [2.753, 10.926, 23.665], [9.544, 1.672, 20.108], [2.75, 3.236, 23.72], [7.366, 7.187, 14.425], [4.584, 5.976, 19.554], [2.64, 2.296, 20.109], [9.752, 3.236, 23.724], [9.745, 7.522, 20.108], [7.975, 10.304, 15.771], [2.921, 4.05, 13.624], [7.27, 0.355, 12.775], [5.444, 1.608, 13.58], [9.333, 3.422, 14.141], [0.578, 9.108, 16.19], [3.208, 2.66, 12.804], [9.794, 8.03, 15.711], [7.375, 2.366, 15.046], [2.527, 5.576, 12.617], [0.982, 0.689, 19.054], [5.761, 9.822, 14.776], [4.28, 8.864, 16.492], [6.547, 9.533, 19.748], [4.923, 2.729, 17.17], [0.9, 3.233, 18.182], [0.941, 6.505, 14.422], [1.019, 5.963, 18.385], [6.15, 8.187, 12.294]]}, "run_times": ["melt and quench of 2 cells with the learned potential PET-MAD, 64 runs (163 atoms): 2,560 to 5,248 s each on 4 vCPUs (AMD EPYC, Intel Xeon).", "r²SCAN relaxation, 128 runs (163 atoms): 107 to 1,574 s each on 16 vCPUs (AMD EPYC, Intel Xeon).", "HSE06 single point, 4 runs (163 atoms): 439 to 1,027 s each on 16 vCPUs (AMD EPYC, Intel Xeon)."]}